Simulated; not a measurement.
{"formula": "RbRhVCl6", "space_group": "P312", "property": "effective masses", "method": {"name": "r²SCAN+U+rVV10 without spin–orbit coupling or phonons, as the bare bands' conductivity masses, averaged over each edge's carriers at 300 K", "program": "The DFT code and BoltzTraP2 26.3.1"}, "notes": ["A carrier's mass is the harmonic mean over directions.", "The distance to the next band is the least at one k-point, among the states within 0.1 eV of the edge.", "A density-of-states mass is that of one band with both spins which would hold as many carriers.", "The moments are held in their order, which a real crystal may have lost at 300 K. Another order, even of nearly the same energy, can halve or double a heavy mass.", "Values are capped at 50 mₑ. A heavier mass is only rough, and the interpolation's noise can make it far too light.", "These masses can depend strongly on the U, and with the same U two codes differed by a quarter in one of our tests. Real carriers in such a crystal may hop as small polarons, which are left out.", "The remaining notes are on the crystal's structure and ground state.", "In our tests on five chlorides and bromides, the gap in r²SCAN with a U was up to 1.5 eV too narrow.", "r²SCAN+U+rVV10 can choose the wrong magnetic order, or give one to a crystal that really has none."], "caution": "Some of these results are doubtful; see the notes after them.", "values": {"electron_mass_mₑ": 10, "electron_masses_by_direction_mₑ": {"in the ab plane": 12, "along c": 7.8}, "electron_density_of_states_mass_mₑ": 13, "effective_density_of_conduction_states_at_300_K_per_cm3": 1.1e+21, "conduction_bottom_at": "L", "distance_to_the_next_conduction_band_of_its_spin_eV": 0.01, "distance_to_the_conduction_bottom_of_the_other_spin_eV": 0.04, "hole_mass_mₑ": "over 50", "hole_masses_by_direction_mₑ": {"in the ab plane": "over 50", "along c": "over 50"}, "hole_density_of_states_mass_mₑ": 18, "effective_density_of_valence_states_at_300_K_per_cm3": 2e+21, "valence_top_at": "M", "distance_to_the_next_valence_band_of_its_spin_eV": 0.0, "distance_to_the_valence_top_of_the_other_spin_eV": 1.17}, "structure": {"cell": {"a": 6.218, "c": 7.369}, "sites": [["Rb", "1a", 0, 0, 0], ["Rh", "1d", "1/3", "2/3", 0.5], ["V", "1f", "2/3", "1/3", 0.5], ["Cl", "6l", 0.0147, 0.366, 0.3162]], "relaxed_in": "r²SCAN+U+rVV10 (U = 1 eV on V)", "starting_structure": "a calculated one from the Alexandria database"}, "ground_state": {"method": "r²SCAN+U+rVV10", "program": "dft", "energy_above_hull_meV_per_atom": 44, "magnetic_order": "ferromagnetic", "kind_of_order_is_decided_in_this_method": false}, "notes_on_the_results": {"notes": ["Holes, whose edge lies at M: 73 mₑ in the ab plane and 67 along c, with a harmonic mean of 71. Their density-of-states mass, that of one band with both spins which would hold as many carriers as all their valleys do, is 18.3 mₑ. At the edge's own wavevector, the next band of its spin lies 0.07 eV lower. Among the states within 0.1 eV of the edge, that vertical distance falls to zero. The other spin's edge lies about 1.17 eV lower.", "The gap of these bands, 1.09 eV, is well under HSE06's, 1.98, but HSE06 can overstate the gaps of such compounds, so either may be the nearer.", "The remaining notes are on the crystal's structure and ground state.", "The magnetic order is undecided, since the lowest states are too close to rank with confidence."], "on_the_method": {"known_error": "We have no test on magnets or on bands as narrow as its electrons' and holes', whose masses depend strongly on the functional and the U, and whose real carriers often hop as small polarons."}}, "run_times": {"this_property": ["r²SCAN+U+rVV10 single point with band energies, 4 runs (9 atoms, 192 k-points, spin-polarised): from 18 s (bands at 40 k-points) to 49 s (bands at 320 k-points) on 16 vCPUs (Intel Xeon), summing to 2.4 min.", "BoltzTraP2, band interpolation and Boltzmann transport (9 atoms, 7 bands, 129 irreducible k-points): 4 s on 4 vCPUs (AMD EPYC).", "Together these used 38 vCPU-minutes."]}}